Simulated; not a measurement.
{"formula": "Cu3Fe4CmO12", "space_group": "Im-3", "property": "Bader charges", "method": {"name": "r²SCAN+U (U = 3 eV on Cu and 2.5 eV on Fe), with Bader's analysis of the density", "program": "our DFT code", "known_error": "In our tests on over 100 crystals, our DFT code's and VASP's mean charges of an element differed by 0.01 e in the median, and by about 0.3 e at most, in perchlorates, where our DFT code's match a calculation with all the electrons."}, "notes": ["A Bader charge is not an oxidation state: in a salt it's usually smaller, and in an alloy it also counts how the atoms share the space.", "Our own script averages the atoms' charges, and gives any maximum of the density on a bond between two like atoms of a non-metal or metalloid to those atoms.", "The values leave out spin–orbit coupling.", "The remaining notes are on the crystal's structure and ground state.", "Nearly all the compounds of Cm from which the hull is built are copies of like elements' compounds, so a missing competing phase is likelier than usual.", "In our tests on oxides, the gap in r²SCAN with a U missed measured ones by 0.5 eV on average, and was about as often too wide as too narrow.", "With spin–orbit coupling a gap in r²SCAN+U is usually too narrow, so it needn't be nearer the real one than the gap without.", "r²SCAN+U can choose the wrong magnetic order, or give one to a crystal that really has none."], "caution": "The crystal's structure or ground state is in some doubt; see the notes after the results.", "values": {"mean_charges_e": {"Cu": 1.28, "Fe": 1.93, "Cm": 2.16, "O": -1.14}, "mean_basin_volumes_Å3": {"Cu": 9.1, "Fe": 7.3, "Cm": 15.1, "O": 10.9}}, "structure": {"cell": {"a": 7.4}, "sites": [["Cu", "6b", 0, 0.5, 0.5], ["Fe", "8c", 0.25, 0.25, 0.25], ["Cm", "2a", 0, 0, 0], ["O", "24g", 0, 0.1665, 0.3099]], "relaxed_in": "r²SCAN+U (U = 3 eV on Cu and 2.5 eV on Fe)", "starting_structure": "a guess, made by putting other elements into another crystal's structure, with its cell estimated from like compounds, by learned potentials and a fit to DFT's volumes"}, "ground_state": {"method": "r²SCAN+U", "program": "our DFT code", "energy_above_hull_meV_per_atom": 30, "magnetic_order": "antiferromagnetic"}, "notes_on_the_results": {"notes": ["The remaining notes are on the crystal's structure and ground state.", "The ground state's band edges weren't searched for again with spin–orbit coupling, so its gap with that may be too wide."]}, "run_times": {"this_property": ["Our DFT code, r²SCAN+U single point with Bader charges (40 atoms, 5×5×5 k-mesh, spin-polarised): 29 s on 16 vCPUs (AMD EPYC)."]}}